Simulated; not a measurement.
{"formula": "MgSn(SO4)3", "space_group": "R3c", "property": "Bader charges", "method": {"name": "r²SCAN, with Bader's analysis of the density", "program": "our DFT code", "known_error": "In our tests on over 100 crystals, our DFT code's and VASP's mean charges of an element differed by 0.01 e in the median, and by about 0.3 e at most, in perchlorates, where our DFT code's match a calculation with all the electrons."}, "notes": ["Sites are numbered by element in the order of the structure's list, and are given only where an element's atoms differ by 0.05 e or more.", "A Bader charge is not an oxidation state: in a salt it's usually smaller, and in an alloy it also counts how the atoms share the space.", "Our own script averages the atoms' charges, and gives any maximum of the density on a bond between two like atoms of a non-metal or metalloid to those atoms.", "The values leave out spin–orbit coupling.", "The remaining notes are on the crystal's structure and ground state.", "The gap in r²SCAN is typically 20 to 30% too narrow, by our tests."], "values": {"mean_charges_e": {"Mg": 1.81, "Sn": 2.8, "S": 4.15, "O": -1.42}, "charges_of_unlike_sites_e": {"O1": -1.38, "O2": -1.46, "O3": -1.4, "O4": -1.44}, "mean_basin_volumes_Å3": {"Mg": 4.6, "Sn": 9.5, "S": 3.4, "O": 16.3}}, "structure": {"cell": {"a": 8.653, "c": 21.857}, "sites": [["Mg", "6a", 0, 0, -0.0047], ["Sn", "6a", 0, 0, 0.208], ["S", "18b", -0.004, 0.2895, 0.1026], ["O", "18b", 0.0249, 0.1915, 0.7677], ["O", "18b", 0.0038, 0.1944, 0.0496], ["O", "18b", 0.1523, 0.4502, 0.8268], ["O", "18b", 0.1534, 0.4625, 0.109]], "relaxed_in": "r²SCAN", "starting_structure": "a calculated one from the Materials Project"}, "ground_state": {"method": "r²SCAN", "program": "our DFT code", "energy_above_hull_meV_per_atom": 0, "magnetic_order": "none"}, "notes_on_the_results": {"notes": ["The basins leave out 7% of the cell, where the density is under 0.001 electrons per bohr³."]}, "run_times": {"this_property": ["Our DFT code, r²SCAN single point with Bader charges (34 atoms, 108 k-points): 23 s on 16 vCPUs (AMD EPYC)."]}}